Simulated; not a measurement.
{"formula": "Hf3Pd2CuZn3", "space_group": "P-62m", "property": "Bader charges", "method": {"name": "r²SCAN, with Bader's analysis of the density", "program": "our DFT code", "known_error": "In our tests on over 100 crystals, our DFT code's and VASP's mean charges of an element differed by 0.01 e in the median, and by about 0.3 e at most, in perchlorates, where our DFT code's match a calculation with all the electrons."}, "notes": ["A Bader charge is not an oxidation state: in a salt it's usually smaller, and in an alloy it also counts how the atoms share the space.", "Our own script averages the atoms' charges, and gives any maximum of the density on a bond between two like atoms of a non-metal or metalloid to those atoms.", "Electrons between the atoms, as in an electride, count as an atom's unless the density has a maximum there.", "The values leave out spin–orbit coupling."], "values": {"mean_charges_e": {"Hf": 1.67, "Pd": -1.7, "Cu": -0.75, "Zn": -0.29}, "mean_basin_volumes_Å3": {"Hf": 14.2, "Pd": 21.7, "Cu": 15.6, "Zn": 15.6}}, "structure": {"cell": {"a": 7.123, "c": 3.377}, "sites": [["Hf", "3f", 0.4002, 0, 0], ["Pd", "2d", "1/3", "2/3", 0.5], ["Cu", "1a", 0, 0, 0], ["Zn", "3g", 0.7433, 0, 0.5]], "relaxed_in": "r²SCAN", "starting_structure": "a calculated one from the Alexandria database"}, "ground_state": {"method": "r²SCAN", "program": "our DFT code", "energy_above_hull_meV_per_atom": 9, "magnetic_order": "none"}, "run_times": {"this_property": ["Our DFT code, r²SCAN single point with Bader charges (9 atoms, 735 k-points): 97 s on 4 vCPUs (Intel Xeon)."]}}